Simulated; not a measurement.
{"formula": "Zr5Fe4Zn", "space_group": "P4/mmm", "property": "magnetic ground state among collinear orders", "method": {"name": "r²SCAN", "program": "dft", "known_error": "On metals of V to Ni other than oxides and halides in our tests, it told rightly whether a magnet has a net moment or is an antiferromagnet in 82 of 96, made strong magnets' net moments 14% too large on average, and gave moments to 13 of 22 that have no magnetic order. Its competing phases and elements may have used any of our builds. Put on one zero, their energies agreed within 0.13 meV per atom in nine of ten, but about one magnetic run in fifty ended in another state."}, "notes": ["The moments are spins alone, and a site's is that within a sphere whose radius is about 0.4 of its atom's shortest bond.", "A label such as Zr3 counts that element's sites, in the structure's order.", "r²SCAN puts the magnetic metals Cr, Fe and Co too low in energy beside many of their compounds, so one that has been made can seem unstable, most of all where that element is among its competing phases.", "Plain r²SCAN's moments in the antiferromagnetic metals that we tested were about right where the measured ones are large, but 1 to 2 μB too high where those are about 2 μB or less. Plain r²SCAN also gives moments, small or large, to many metals that have no magnetic order."], "caution": "Some of these results are doubtful; see the notes after them.", "structure": {"cell": {"a": 3.229, "c": 16.031}, "sites": [["Zr", "1a", 0, 0, 0], ["Zr", "2g", 0, 0, 0.1953], ["Zr", "2g", 0, 0, 0.3901], ["Fe", "2h", 0.5, 0.5, 0.0981], ["Fe", "2h", 0.5, 0.5, 0.296], ["Zn", "1d", 0.5, 0.5, 0.5]], "relaxed_in": "r²SCAN", "starting_structure": "a calculated one from the Alexandria database"}, "values": {"magnetic_order": "antiferromagnetic", "kind_of_order_is_decided_in_this_method": true, "net_moment_μB_per_formula_unit": 0.0, "site_moments_μB": {"Zr3": [0.28, -0.28], "Fe1": [1.53, -1.53], "Fe2": [1.62, -1.62]}, "list_of_orders": [{"order": "the ground state's order (spins opposed in all of the Fe1–Fe1 pairs at 3.15 Å, all of the Fe1–Fe2 pairs at 3.17 Å, none of the Fe1–Fe1 pairs at 3.23 Å and all of the Fe2–Fe2 pairs at 6.54 Å)", "energy_meV_per_magnetic_atom": -22}, {"order": "spins opposed in all of the Fe1–Fe1 pairs at 3.15 Å, all of the Fe1–Fe2 pairs at 3.17 Å, none of the Fe1–Fe1 pairs at 3.23 Å and none of the Fe2–Fe2 pairs at 6.54 Å", "energy_meV_per_magnetic_atom": -21}, {"order": "spins opposed in none of the Fe1–Fe1 pairs at 3.15 Å, all of the Fe1–Fe2 pairs at 3.17 Å, none of the Fe1–Fe1 pairs at 3.23 Å and none of the Fe2–Fe2 pairs at 6.54 Å", "energy_meV_per_magnetic_atom": -7.9}, {"order": "parallel spins on Fe1 and Fe2 with Zr1 and Zr2 opposed", "energy_meV_per_magnetic_atom": 0}]}, "ground_state": {"method": "r²SCAN", "program": "dft", "energy_above_hull_meV_per_atom": 95}, "notes_on_the_results": {"notes": ["By their coarse meshes of k-points, the list's energies can be several meV off.", "Spins are opposed in all of the Fe1–Fe1 pairs at 3.15 Å and in all of the Fe1–Fe2 pairs at 3.17 Å. The spins form alternating (001) layers, 3.1 to 6.5 Å apart.", "This is the lowest state found from 42 collinear starts. The list's distances and energies, per Fe, are from rougher runs with fewer k-points, on one structure close to the final one. With the two compared states relaxed and with the full k-points, this state lies 11.8 meV per Fe below the state whose large Fe spins are parallel. The list leaves out further states, from −5.4 up."]}}